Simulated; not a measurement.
{"material": "amorphous Zr₂Al₂O₇", "defect": "Ag in place of Al", "method": "These results are calculated by density functional theory, in the hybrid HSE06 unless a key names another functional. The film is modelled by 6 periodic cells, with no surface, which were chosen from 8 for a low energy and a wide gap. First the learned potential PET-MAD-S 1.6 quenched them from the melt at about 60 K/ps, with springs to keep hot anions from pairing. r²SCAN then aged each by keeping whichever of over 100 local disturbances lowered it, and r²SCAN+rVV10 relaxed it to zero stress. Plain r²SCAN then relaxed its atoms once more. Each site is a random Al atom of a cell. The film only relaxes about the defect, and isn't melted or annealed with it, so an impurity that was there during growth may be bonded otherwise. Our plane-wave PAW DFT code relaxed each charge at fixed volume and spin, first in r²SCAN (500 eV) from distorted starts and from the neighbouring charges' structures, and then in HSE06 (450 eV) from the best of those, at Γ. Spin–orbit coupling and zero-point motion are left out. Charged cells have Kumagai and Oba's correction, and vertical levels that of Gake et al., both in our own code, with the film's dielectric constants from perturbation theory in r²SCAN, at Γ in one to three of its cells.", "known_error": "In our tests, mostly on vacancies, H and main-group guests in oxides and nitrides, a site's thermodynamic level in HSE06 moved by 0.05 eV in VASP at the same structures (root mean square), by 0.2 in a cell four times as large, and by 0.2 with 60% more starts, which moved a mean of six sites by 0.1. Most hardly moved, and a few by 1 eV or more. Those starts moved HSE06's vertical levels by 0.4 eV, and formation energies in both HSE06 and r²SCAN by 0.2, apart from two sites in Si₃N₄. Where we compared them, HSE06's gaps of such cells lay from about 1.5 eV under measured ones (SiO₂ and AlN) to about 1 over (Nb₂O₅), so whether a level near an edge is in a real film's gap isn't settled.", "check_against_measurements": "In HSE06, eleven vertical levels in amorphous oxides were 0.9 eV from measured absorption, photoemission and detrapping energies (root mean square), which misses our bar of 0.6, though an absorption also has the attraction that these leave out. The error in a change was 1.2 eV, against 2.1 for predicting none. HSE06's thermodynamic levels in two silicate glasses failed against redox potentials in melts: under 80% of pairs were in order, and changes were worse than predicting none. A melt compensates each charge and these cells don't, and the errors follow the defect's charge, by about 1 eV for each unit.", "definitions": "A level is the Fermi level at which two relaxed charges are equal in energy, whatever barrier lies between them. A vertical level keeps the atoms of its first charge, and has no attraction between electron and hole. Each method's edges are its own highest filled and lowest empty levels of the same cell with nothing added. They can be tail states, and they and the film's own traps can lie on the miscoordinated atoms that a fast quench leaves. U is the level at which a charge gains an electron less that at which it loses one. It is given only at sites where every carrier is on or beside the defect, and the spin on the Ag changes in both steps with no bond between anions made or broken, so its mean needn't be the difference of the mean levels. A carrier counts as spread if under about half of it lies in a sphere of 15 atoms' volume. So small a cell can't hold a shallow, hydrogen-like state. A state with no unpaired electron is spin-restricted. Each method has its own state of each charge, which is the lowest that it found, except that one with a spread carrier has to be 0.7 eV lower to count, and one with a carrier trapped elsewhere 0.5 eV. Charges that weren't tried can be lower, as the film itself can trap further carriers. A bond is any contact within 0.45 Å of the covalent radii's sum that no third atom bridges at over 80°. Formation energies have the Fermi level at the method's own valence edge, and exchange atoms with fcc Ag and fcc Al. They leave out what the glass itself gained, where undoing the defect shows a gain. If the Ag held all the change, its formal valence would be the charge plus 3. An atom's spin or share is that in its Voronoi cell.", "charges_tried": ["+1", "0", "−1", "−2"], "site": "5 of 6", "place_angstrom": [2.07, 6.8, 0.19], "bonds_of_the_Al_that_was_there_in_r2scan": "O at 1.78, O at 1.80, O at 1.85, O at 1.88, O at 1.98 Å", "the_host_cells_atoms_by_number_of_bonds_in_r2scan": {"Al": {"4": 6, "5": 8, "6": 6}, "O": {"2": 1, "3": 45, "4": 22, "5": 2}, "Zr": {"5": 1, "6": 5, "7": 12, "8": 2}}, "structure_before_relaxing_made_from_the_r2scan_host": {"lattice_angstrom": [[10.869, -0.009, 0.049], [-0.009, 10.993, -0.006], [0.049, -0.006, 10.431]], "positions_angstrom": {"Al1": [4.54, 2.2, 2.85], "Al2": [7.23, 6.58, 1.4], "Al3": [8.77, 4.85, 7.53], "Al4": [7.01, 7.08, 8.87], "Al5": [7.71, 7.57, 6.02], "Al6": [2.4, 2.73, 5.15], "Al7": [10.61, 6.17, 1.85], "Al8": [3.78, 3.19, 8.09], "Al9": [0.81, 1.35, 6.95], "Al10": [2.2, 9.69, 9.17], "Al11": [6.32, 4.21, 2.94], "Al12": [1.89, 7.08, 7.37], "Al13": [0.9, 4.27, 7.18], "Al14": [6.48, 4.08, 9.86], "Al15": [10.73, 0.27, 9.33], "Al16": [2.63, 1.6, 0.32], "Al17": [9.0, 5.16, 4.29], "Al18": [6.86, 0.26, 3.56], "Al19": [4.09, 6.06, 8.89], "O20": [10.3, 10.08, 3.22], "O21": [1.22, 5.75, 6.29], "O22": [7.69, 0.36, 1.95], "O23": [5.91, 7.18, 5.48], "O24": [10.47, 1.78, 8.33], "O25": [1.42, 1.98, 3.73], "O26": [4.53, 3.98, 2.56], "O27": [4.63, 10.39, 7.67], "O28": [9.18, 8.86, 5.87], "O29": [0.25, 7.78, 7.9], "O30": [10.21, 2.39, 2.43], "O31": [8.55, 1.32, 4.14], "O32": [1.42, 8.1, 5.55], "O33": [4.32, 8.1, 2.23], "O34": [5.29, 10.44, 3.0], "O35": [7.63, 3.9, 8.44], "O36": [5.32, 7.36, 8.68], "O37": [1.88, 6.07, 2.02], "O38": [0.51, 9.73, 10.02], "O39": [10.82, 4.63, 1.04], "O40": [3.54, 6.63, 4.18], "O41": [6.42, 0.64, 5.35], "O42": [9.19, 2.91, 10.43], "O43": [3.74, 6.48, 6.97], "O44": [0.26, 7.19, 0.34], "O45": [8.87, 6.48, 2.0], "O46": [2.47, 8.55, 0.35], "O47": [7.41, 9.53, 4.18], "O48": [6.85, 8.86, 7.02], "O49": [2.08, 10.28, 2.38], "O50": [0.95, 1.31, 10.34], "O51": [6.52, 2.17, 9.91], "O52": [3.2, 10.86, 10.04], "O53": [3.78, 2.18, 9.52], "O54": [10.35, 4.6, 8.26], "O55": [3.42, 3.81, 6.41], "O56": [3.84, 1.22, 1.6], "O57": [3.95, 1.98, 4.45], "O58": [6.32, 2.14, 3.16], "O59": [8.75, 4.31, 5.85], "O60": [2.49, 1.23, 6.31], "O61": [0.74, 2.95, 6.05], "O62": [5.01, 1.94, 7.36], "O63": [8.09, 3.92, 3.42], "O64": [10.67, 5.2, 3.64], "O65": [2.02, 3.2, 0.94], "O66": [2.32, 4.39, 4.16], "O67": [6.96, 5.92, 10.2], "O68": [0.12, 7.64, 2.97], "O69": [9.61, 9.98, 8.11], "O70": [7.2, 0.06, 8.56], "O71": [9.12, 0.4, 10.19], "O72": [4.91, 4.48, 8.81], "O73": [3.83, 6.16, 0.27], "O74": [8.26, 1.65, 6.8], "O75": [1.89, 3.52, 8.45], "O76": [9.44, 9.06, 1.13], "O77": [2.25, 6.23, 8.94], "O78": [1.17, 10.76, 7.96], "O79": [8.04, 6.51, 7.5], "O80": [5.61, 10.26, 0.19], "O81": [6.89, 3.91, 1.23], "O82": [6.0, 4.2, 4.88], "O83": [10.73, 0.31, 5.83], "O84": [6.07, 6.02, 2.65], "O85": [2.76, 8.61, 7.89], "O86": [4.41, 9.47, 5.24], "O87": [7.09, 8.33, 1.95], "O88": [8.47, 6.82, 4.56], "O89": [7.97, 8.31, 9.63], "Zr90": [5.14, 0.71, 9.17], "Zr91": [10.55, 0.92, 3.88], "Zr92": [4.37, 0.57, 5.95], "Zr93": [3.9, 10.02, 1.46], "Zr94": [7.96, 10.5, 6.7], "Zr95": [8.28, 1.89, 8.83], "Zr96": [4.37, 5.26, 5.45], "Zr97": [0.68, 9.19, 1.63], "Zr98": [0.15, 9.37, 6.51], "Zr99": [9.99, 8.29, 9.5], "Zr100": [1.05, 3.66, 2.59], "Zr101": [7.61, 10.09, 0.36], "Zr102": [0.35, 3.29, 9.92], "Zr103": [8.88, 8.44, 3.13], "Zr104": [4.71, 8.46, 6.99], "Zr105": [7.42, 2.65, 5.23], "Zr106": [8.27, 2.4, 1.75], "Zr107": [3.98, 5.94, 2.19], "Zr108": [5.53, 8.5, 3.76], "Zr109": [1.43, 6.46, 4.34], "Ag110": [2.07, 6.8, 0.19]}}, "gap_in_hse06_ev": 4.98, "gap_in_r2scan_ev": 3.8, "levels": [{"charges": "+1/0", "above_valence_edge_in_hse06_ev": 0.4, "below_conduction_edge_in_hse06_ev": 4.58, "above_valence_edge_in_r2scan_ev": -0.39, "notes_on_hse06": ["Here the spin changes on the atoms beside the Ag, and hardly on the Ag itself."]}, {"charges": "0/−1", "above_valence_edge_in_hse06_ev": 1.55, "below_conduction_edge_in_hse06_ev": 3.42, "above_valence_edge_in_r2scan_ev": 0.91}, {"charges": "−1/−2", "above_valence_edge_in_hse06_ev": 2.05, "below_conduction_edge_in_hse06_ev": 2.93, "above_valence_edge_in_r2scan_ev": 1.44}], "vertical_levels": [{"from_charge": "+1", "to_charge": "0", "above_valence_edge_in_hse06_ev": 1.91, "below_conduction_edge_in_hse06_ev": 3.07}, {"from_charge": "0", "to_charge": "−1", "above_valence_edge_in_hse06_ev": 3.17, "below_conduction_edge_in_hse06_ev": 1.81}, {"from_charge": "−1", "to_charge": "0", "above_valence_edge_in_hse06_ev": 0.13, "below_conduction_edge_in_hse06_ev": 4.85}, {"from_charge": "−1", "to_charge": "−2", "above_valence_edge_in_hse06_ev": 3.36, "below_conduction_edge_in_hse06_ev": 1.61}, {"from_charge": "−2", "to_charge": "−1", "above_valence_edge_in_hse06_ev": 0.71, "below_conduction_edge_in_hse06_ev": 4.26}], "u_by_charge_in_hse06_ev": {"−1": 0.5}, "states_in_hse06": [{"charge": "+1", "unpaired_electrons": 1, "carriers": "on or beside the defect", "lowest_of_the_charges_tried_at_fermi_levels": "below 0.40 eV", "formation_energy_in_r2scan_ev": 8.76, "correction_included_in_hse06_ev": 0.24, "bonds_of_the_added_Ag": "O at 1.94, O at 1.95, O at 1.96, O at 2.01 Å", "atoms_with_most_spin": [{"atom": "O46", "spin": 0.55, "from_the_added_atom_angstrom": 2.0, "bonds": "Ag at 1.95, Zr at 2.18, Zr at 2.24 Å"}, {"atom": "O37", "spin": 0.38, "from_the_added_atom_angstrom": 2.6, "bonds": "Zr at 2.15, Zr at 2.19, Zr at 2.25, Al at 2.31 Å"}], "other_minima": [{"uncorrected_energy_over_this_in_hse06_ev": -0.38, "unpaired_electrons": 1, "carriers": "some trapped elsewhere in the film"}, {"uncorrected_energy_over_this_in_hse06_ev": 0.18, "unpaired_electrons": 1}, {"uncorrected_energy_over_this_in_hse06_ev": 0.38, "unpaired_electrons": 3, "carriers": "some trapped elsewhere in the film"}, {"uncorrected_energy_over_this_in_hse06_ev": 0.54, "unpaired_electrons": 1, "carriers": "some trapped elsewhere in the film"}, {"uncorrected_energy_over_this_in_hse06_ev": 0.58, "unpaired_electrons": 3, "carriers": "some trapped elsewhere in the film"}, {"uncorrected_energy_over_this_in_hse06_ev": 0.81, "unpaired_electrons": 3}], "unpaired_electrons_tried_in_either_method": [1, 3], "starts": {"HSE06": 7, "r²SCAN": 31}, "largest_force_ev_per_angstrom": 0.026, "relaxed_positions_of_atoms_that_moved_over_0.15_angstrom": {"Al1": [4.5, 2.38, 2.88], "Al10": [2.73, 10.03, 8.53], "Al12": [1.86, 7.1, 7.16], "Al13": [1.11, 4.28, 7.24], "Al15": [10.85, 0.17, 9.37], "Al18": [6.91, 0.44, 3.56], "Al19": [4.17, 5.99, 8.6], "O20": [10.45, 10.05, 3.31], "O22": [7.76, 0.52, 1.94], "O23": [6.04, 7.39, 5.34], "O26": [4.45, 4.18, 2.68], "O27": [4.33, 10.39, 7.68], "O28": [9.21, 8.85, 5.68], "O33": [4.5, 8.29, 2.16], "O34": [5.37, 10.62, 3.03], "O36": [5.43, 7.28, 8.48], "O37": [1.86, 5.71, 2.26], "O42": [9.19, 2.72, 10.46], "O43": [3.88, 6.41, 6.71], "O44": [0.04, 7.09, 0.23], "O46": [2.25, 7.65, 1.52], "O47": [7.49, 9.74, 4.18], "O49": [2.17, 10.22, 2.18], "O52": [3.27, 10.68, 10.07], "O55": [3.21, 3.8, 6.53], "O57": [3.93, 2.14, 4.5], "O60": [2.43, 1.13, 6.21], "O69": [9.64, 9.9, 7.95], "O70": [7.12, 0.17, 8.28], "O71": [9.13, 0.13, 10.05], "O73": [3.85, 6.27, -0.02], "O75": [1.88, 3.27, 8.53], "O77": [2.27, 5.88, 8.51], "O80": [5.74, 10.34, 0.19], "O84": [6.0, 6.13, 2.54], "O85": [2.88, 8.41, 7.9], "Zr93": [4.07, 10.23, 1.53], "Zr94": [7.98, 10.6, 6.51], "Zr96": [4.12, 4.98, 5.2], "Zr101": [7.72, 10.03, 0.55], "Zr104": [4.82, 8.37, 6.83], "Zr107": [3.92, 6.27, 2.07], "Zr108": [5.69, 8.65, 3.75], "Ag110": [1.97, 6.7, -0.15]}}, {"charge": "0", "unpaired_electrons": 0, "carriers": "on or beside the defect", "lowest_of_the_charges_tried_at_fermi_levels": "above 0.40 eV and below 1.55 eV", "formation_energy_in_r2scan_ev": 8.37, "bonds_of_the_added_Ag": "O at 1.93, O at 1.96, O at 2.00, O at 2.00 Å", "other_minima": [{"uncorrected_energy_over_this_in_hse06_ev": 0.92, "unpaired_electrons": 2}], "unpaired_electrons_tried_in_either_method": [0, 2], "starts": {"HSE06": 3, "r²SCAN": 32}, "largest_force_ev_per_angstrom": 0.012, "relaxed_positions_of_atoms_that_moved_over_0.15_angstrom": {"Al1": [4.47, 2.35, 2.87], "Al6": [2.27, 2.67, 5.2], "Al10": [2.7, 10.01, 8.55], "Al11": [6.22, 4.34, 2.89], "Al12": [1.84, 7.09, 7.16], "Al13": [1.13, 4.3, 7.28], "Al18": [6.88, 0.43, 3.55], "Al19": [4.14, 5.97, 8.6], "O20": [10.42, 10.06, 3.32], "O22": [7.73, 0.51, 1.93], "O23": [6.04, 7.37, 5.36], "O26": [4.41, 4.15, 2.67], "O27": [4.3, 10.38, 7.71], "O28": [9.2, 8.85, 5.71], "O33": [4.51, 8.26, 2.24], "O34": [5.35, 10.59, 3.02], "O36": [5.44, 7.24, 8.47], "O37": [1.8, 5.7, 2.25], "O42": [9.17, 2.72, 10.46], "O43": [3.87, 6.41, 6.71], "O44": [0.04, 7.1, 0.22], "O46": [2.35, 7.98, 1.28], "O47": [7.51, 9.74, 4.17], "O52": [3.22, 10.65, 10.1], "O53": [3.79, 2.01, 9.55], "O55": [3.23, 3.8, 6.55], "O66": [2.27, 4.3, 4.29], "O69": [9.64, 9.93, 7.95], "O70": [7.1, 0.16, 8.28], "O71": [9.09, 0.14, 10.04], "O73": [3.86, 6.29, -0.03], "O75": [1.87, 3.24, 8.54], "O77": [2.25, 5.84, 8.49], "O84": [5.96, 6.1, 2.52], "O85": [2.87, 8.39, 7.93], "Zr93": [3.97, 10.15, 1.56], "Zr94": [7.97, 10.59, 6.51], "Zr96": [4.1, 4.99, 5.19], "Zr101": [7.69, 10.01, 0.55], "Zr104": [4.8, 8.36, 6.85], "Zr107": [3.81, 6.31, 2.03], "Zr108": [5.72, 8.64, 3.77], "Ag110": [1.98, 6.8, -0.2]}}, {"charge": "−1", "unpaired_electrons": 1, "carriers": "on or beside the defect", "lowest_of_the_charges_tried_at_fermi_levels": "above 1.55 eV and below 2.05 eV", "formation_energy_in_r2scan_ev": 9.28, "correction_included_in_hse06_ev": -0.07, "bonds_of_the_added_Ag": "O at 2.09, O at 2.12, O at 2.13, O at 2.21 Å", "atoms_with_most_spin": [{"atom": "Ag110", "spin": 0.47}, {"atom": "O77", "spin": 0.17, "from_the_added_atom_angstrom": 2.1, "bonds": "Al at 1.86, Al at 1.88, Ag at 2.13, Al at 2.16 Å"}, {"atom": "O73", "spin": 0.15, "from_the_added_atom_angstrom": 2.1, "bonds": "Al at 1.81, Zr at 1.96, Ag at 2.09 Å"}], "unpaired_electrons_tried_in_either_method": [1], "starts": {"HSE06": 1, "r²SCAN": 16}, "largest_force_ev_per_angstrom": 0.023, "relaxed_positions_of_atoms_that_moved_over_0.15_angstrom": {"Al6": [2.36, 2.82, 5.29], "Al8": [3.77, 3.14, 8.23], "Al10": [2.66, 10.1, 8.5], "Al12": [1.87, 7.19, 7.16], "Al13": [1.16, 4.47, 7.39], "Al16": [2.55, 1.47, 0.39], "Al19": [4.1, 6.02, 8.75], "O20": [10.43, 9.77, 3.91], "O22": [7.62, 0.49, 1.88], "O25": [1.36, 2.17, 3.92], "O27": [4.29, 10.42, 7.72], "O28": [9.07, 8.73, 5.78], "O29": [0.25, 7.88, 7.62], "O32": [1.55, 8.19, 5.48], "O33": [4.55, 8.09, 2.14], "O36": [5.41, 7.27, 8.58], "O37": [1.9, 5.79, 2.24], "O42": [9.2, 2.69, 10.47], "O43": [3.85, 6.51, 6.8], "O44": [-0.14, 7.21, 0.25], "O45": [8.85, 6.39, 2.18], "O46": [2.35, 8.74, 1.29], "O49": [1.04, 11.11, 2.24], "O50": [0.95, 1.25, 10.2], "O53": [3.81, 2.08, 9.65], "O55": [3.4, 3.86, 6.58], "O56": [3.72, 1.07, 1.72], "O61": [0.83, 3.12, 6.27], "O65": [1.94, 3.05, 1.01], "O66": [2.46, 4.42, 4.32], "O69": [9.6, 10.05, 7.8], "O70": [7.04, 0.15, 8.28], "O71": [9.04, 0.13, 10.01], "O73": [3.87, 6.28, 0.1], "O75": [1.94, 3.41, 8.62], "O76": [9.35, 9.26, 1.59], "O77": [2.23, 5.97, 8.53], "O83": [10.79, 0.48, 5.75], "O85": [2.86, 8.46, 7.97], "O87": [7.13, 8.27, 2.13], "O88": [8.42, 6.7, 4.68], "Zr91": [10.7, 0.89, 3.72], "Zr93": [4.05, 9.96, 1.39], "Zr94": [7.91, 10.53, 6.54], "Zr96": [4.26, 5.16, 5.32], "Zr97": [0.52, 9.34, 1.74], "Zr98": [0.05, 9.46, 6.12], "Zr99": [10.06, 8.34, 9.24], "Zr101": [7.71, 9.96, 0.59], "Zr103": [8.94, 8.36, 3.45], "Zr107": [3.93, 6.03, 2.05], "Ag110": [1.95, 7.07, -0.09]}}, {"charge": "−2", "unpaired_electrons": 0, "carriers": "on or beside the defect", "lowest_of_the_charges_tried_at_fermi_levels": "above 2.05 eV", "formation_energy_in_r2scan_ev": 10.72, "correction_included_in_hse06_ev": 0.13, "bonds_of_the_added_Ag": "O at 2.28, O at 2.30, O at 2.37, O at 2.37 Å", "other_minima": [{"uncorrected_energy_over_this_in_hse06_ev": 0.29, "unpaired_electrons": 0}], "unpaired_electrons_tried_in_either_method": [0, 2], "starts": {"HSE06": 2, "r²SCAN": 19}, "largest_force_ev_per_angstrom": 0.038, "relaxed_positions_of_atoms_that_moved_over_0.15_angstrom": {"Al2": [7.25, 6.5, 1.56], "Al6": [2.36, 2.85, 5.29], "Al9": [0.78, 1.52, 6.97], "Al10": [2.66, 10.1, 8.5], "Al12": [1.88, 7.18, 7.15], "Al13": [1.23, 4.53, 7.41], "Al16": [2.55, 1.48, 0.37], "O20": [10.42, 9.81, 3.93], "O21": [1.17, 5.84, 6.14], "O22": [7.63, 0.5, 1.89], "O25": [1.35, 2.2, 3.92], "O27": [4.29, 10.42, 7.71], "O28": [9.07, 8.76, 5.8], "O29": [0.26, 7.9, 7.63], "O30": [10.18, 2.53, 2.52], "O32": [1.55, 8.24, 5.48], "O33": [4.58, 8.07, 2.07], "O36": [5.39, 7.24, 8.57], "O37": [1.85, 5.83, 2.23], "O38": [0.35, 9.66, 10.06], "O40": [3.58, 6.73, 4.05], "O42": [9.2, 2.71, 10.47], "O43": [3.84, 6.57, 6.73], "O44": [-0.29, 7.16, 0.26], "O45": [8.84, 6.31, 2.28], "O46": [2.36, 8.95, 1.52], "O47": [7.39, 9.68, 4.26], "O49": [0.86, 11.24, 2.2], "O50": [0.96, 1.25, 10.17], "O53": [3.83, 2.09, 9.66], "O55": [3.4, 3.89, 6.57], "O56": [3.68, 1.07, 1.73], "O61": [0.85, 3.17, 6.28], "O65": [1.92, 3.05, 1.01], "O66": [2.48, 4.45, 4.3], "O69": [9.6, 10.1, 7.81], "O70": [7.04, 0.17, 8.28], "O71": [9.03, 0.16, 10.03], "O73": [3.9, 6.16, 0.11], "O75": [1.94, 3.35, 8.61], "O76": [9.31, 9.26, 1.62], "O77": [2.25, 5.89, 8.41], "O83": [10.8, 0.51, 5.78], "O85": [2.86, 8.45, 8.0], "O87": [7.15, 8.23, 2.17], "O88": [8.43, 6.73, 4.71], "Zr91": [10.65, 0.95, 3.76], "Zr93": [4.08, 9.99, 1.4], "Zr94": [7.91, 10.54, 6.54], "Zr96": [4.25, 5.2, 5.29], "Zr97": [0.49, 9.42, 1.78], "Zr98": [0.06, 9.49, 6.15], "Zr99": [10.06, 8.28, 9.27], "Zr101": [7.72, 9.97, 0.58], "Zr103": [8.93, 8.37, 3.48], "Zr107": [3.9, 6.02, 2.0], "Ag110": [1.94, 7.34, -0.15]}}]}